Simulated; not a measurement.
{"formula": "NaMnF3", "space_group": "Pnma", "property": "stiffness", "units": {"bulk modulus": "GPa", "isotropic shear modulus": "GPa", "isotropic Young's modulus": "GPa", "elastic constant C₁₁": "GPa", "elastic constant C₁₂": "GPa", "elastic constant C₁₃": "GPa", "elastic constant C₃₃": "GPa", "elastic constant C₄₄": "GPa", "elastic constant C₆₆": "GPa"}, "notes": ["The starting structure is a measured one from the Crystallography Open Database, with 20 atoms in the primitive cell.", "The ground states with a U are in r²SCAN+U (U = 1.7 eV on Mn) and PBE+U (U = 3.9 eV on Mn).", "Each ground state has the lowest of a few collinear magnetic orders, which needn't be the real crystal's.", "A method without structure_from relaxed the crystal itself. Its time sums all of its runs on this crystal, with any search of magnetic orders. A method with structure_from starts from that ground state, whose runs its time leaves out, and so does one with relaxed_again_from, which then relaxes the crystal by its own method. Runs on elements and free atoms, which many crystals share, are mostly left out too. Machines differ, so like runs' times can differ severalfold. K-points are counted before symmetry."], "calculated": {"the local density approximation": [{"method": "LDA", "program": "our DFT code", "structure_from": "LDA", "calculation": "small strains", "magnetic_order_of_its_ground_state": "antiferromagnetic", "values": {"bulk modulus": 75.9, "isotropic shear modulus": 27.6, "isotropic Young's modulus": 73.8, "isotropic Poisson's ratio": 0.338, "elastic constant C₁₁": 136, "elastic constant C₁₂": 54.3, "elastic constant C₁₃": 65.9, "elastic constant C₃₃": 103, "elastic constant C₄₄": 20.3, "elastic constant C₆₆": 27.8}, "details": {"elastic constant C₁₁": "with a, b and c as the axes of 5.63, 7.76 and 5.37 Å", "elastic constant C₁₂": "with a, b and c as the axes of 5.63, 7.76 and 5.37 Å", "elastic constant C₁₃": "with a, b and c as the axes of 5.63, 7.76 and 5.37 Å", "elastic constant C₃₃": "with a, b and c as the axes of 5.63, 7.76 and 5.37 Å", "elastic constant C₄₄": "with a, b and c as the axes of 5.63, 7.76 and 5.37 Å", "elastic constant C₆₆": "with a, b and c as the axes of 5.63, 7.76 and 5.37 Å"}, "vCPU_hours": 0.47, "longest_run": "Our DFT code, LDA relaxation in a fixed cell for the elastic constants (20 atoms, 90 k-points, spin-polarised, 3 steps): 23 s on 16 vCPUs (AMD EPYC)"}], "GGAs": [{"method": "AM05", "program": "VASP 6.6.1", "structure_from": "AM05", "calculation": "small strains", "magnetic_order_of_its_ground_state": "antiferromagnetic", "values": {"bulk modulus": 60.3, "isotropic shear modulus": 25.9, "isotropic Young's modulus": 68.1, "isotropic Poisson's ratio": 0.312, "elastic constant C₁₁": 109, "elastic constant C₁₂": 40.7, "elastic constant C₁₃": 48.6, "elastic constant C₃₃": 89.4, "elastic constant C₄₄": 21.3, "elastic constant C₆₆": 25.5}, "details": {"elastic constant C₁₁": "with a, b and c as the axes of 5.76, 8.02 and 5.56 Å", "elastic constant C₁₂": "with a, b and c as the axes of 5.76, 8.02 and 5.56 Å", "elastic constant C₁₃": "with a, b and c as the axes of 5.76, 8.02 and 5.56 Å", "elastic constant C₃₃": "with a, b and c as the axes of 5.76, 8.02 and 5.56 Å", "elastic constant C₄₄": "with a, b and c as the axes of 5.76, 8.02 and 5.56 Å", "elastic constant C₆₆": "with a, b and c as the axes of 5.76, 8.02 and 5.56 Å"}}, {"method": "BLYP", "program": "our DFT code", "structure_from": "BLYP", "calculation": "small strains", "magnetic_order_of_its_ground_state": "antiferromagnetic", "values": {"bulk modulus": 58.1, "isotropic shear modulus": 24.7, "isotropic Young's modulus": 65.0, "isotropic Poisson's ratio": 0.314, "elastic constant C₁₁": 103, "elastic constant C₁₂": 39.5, "elastic constant C₁₃": 45.4, "elastic constant C₃₃": 87.9, "elastic constant C₄₄": 21.2, "elastic constant C₆₆": 23.8}, "details": {"elastic constant C₁₁": "with a, b and c as the axes of 5.84, 8.16 and 5.64 Å", "elastic constant C₁₂": "with a, b and c as the axes of 5.84, 8.16 and 5.64 Å", "elastic constant C₁₃": "with a, b and c as the axes of 5.84, 8.16 and 5.64 Å", "elastic constant C₃₃": "with a, b and c as the axes of 5.84, 8.16 and 5.64 Å", "elastic constant C₄₄": "with a, b and c as the axes of 5.84, 8.16 and 5.64 Å", "elastic constant C₆₆": "with a, b and c as the axes of 5.84, 8.16 and 5.64 Å"}, "vCPU_hours": 0.9, "longest_run": "Our DFT code, BLYP relaxation in a fixed cell for the elastic constants (20 atoms, 72 k-points, spin-polarised, 4 steps): 65 s on 16 vCPUs (Intel Xeon)"}, {"method": "PBE", "program": "our DFT code", "structure_from": "PBE", "calculation": "small strains", "magnetic_order_of_its_ground_state": "antiferromagnetic", "values": {"bulk modulus": 59.6, "isotropic shear modulus": 25.1, "isotropic Young's modulus": 66.1, "isotropic Poisson's ratio": 0.315, "elastic constant C₁₁": 106, "elastic constant C₁₂": 40.7, "elastic constant C₁₃": 47.4, "elastic constant C₃₃": 88.2, "elastic constant C₄₄": 20.9, "elastic constant C₆₆": 24.5}, "details": {"elastic constant C₁₁": "with a, b and c as the axes of 5.81, 8.09 and 5.60 Å", "elastic constant C₁₂": "with a, b and c as the axes of 5.81, 8.09 and 5.60 Å", "elastic constant C₁₃": "with a, b and c as the axes of 5.81, 8.09 and 5.60 Å", "elastic constant C₃₃": "with a, b and c as the axes of 5.81, 8.09 and 5.60 Å", "elastic constant C₄₄": "with a, b and c as the axes of 5.81, 8.09 and 5.60 Å", "elastic constant C₆₆": "with a, b and c as the axes of 5.81, 8.09 and 5.60 Å"}, "vCPU_hours": 0.72, "longest_run": "Our DFT code, PBE relaxation in a fixed cell for the elastic constants (20 atoms, 72 k-points, spin-polarised, 4 steps): 38 s on 16 vCPUs (Intel Xeon)"}, {"method": "PBEsol", "program": "our DFT code", "structure_from": "PBEsol", "calculation": "small strains", "magnetic_order_of_its_ground_state": "antiferromagnetic", "values": {"bulk modulus": 64.5, "isotropic shear modulus": 26.1, "isotropic Young's modulus": 69.1, "isotropic Poisson's ratio": 0.321, "elastic constant C₁₁": 115, "elastic constant C₁₂": 44.4, "elastic constant C₁₃": 53.3, "elastic constant C₃₃": 92.2, "elastic constant C₄₄": 20.9, "elastic constant C₆₆": 25.8}, "details": {"elastic constant C₁₁": "with a, b and c as the axes of 5.73, 7.95 and 5.51 Å", "elastic constant C₁₂": "with a, b and c as the axes of 5.73, 7.95 and 5.51 Å", "elastic constant C₁₃": "with a, b and c as the axes of 5.73, 7.95 and 5.51 Å", "elastic constant C₃₃": "with a, b and c as the axes of 5.73, 7.95 and 5.51 Å", "elastic constant C₄₄": "with a, b and c as the axes of 5.73, 7.95 and 5.51 Å", "elastic constant C₆₆": "with a, b and c as the axes of 5.73, 7.95 and 5.51 Å"}, "vCPU_hours": 0.39, "longest_run": "Our DFT code, PBEsol relaxation in a fixed cell for the elastic constants (20 atoms, 72 k-points, spin-polarised, 4 steps): 17 s on 16 vCPUs (AMD EPYC)"}, {"method": "revPBE", "program": "our DFT code", "structure_from": "revPBE", "calculation": "small strains", "magnetic_order_of_its_ground_state": "antiferromagnetic", "values": {"bulk modulus": 51.7, "isotropic shear modulus": 23.8, "isotropic Young's modulus": 61.9, "isotropic Poisson's ratio": 0.3, "elastic constant C₁₁": 92.3, "elastic constant C₁₂": 34.3, "elastic constant C₁₃": 38.8, "elastic constant C₃₃": 80.4, "elastic constant C₄₄": 21.1, "elastic constant C₆₆": 23.2}, "details": {"elastic constant C₁₁": "with a, b and c as the axes of 5.90, 8.25 and 5.71 Å", "elastic constant C₁₂": "with a, b and c as the axes of 5.90, 8.25 and 5.71 Å", "elastic constant C₁₃": "with a, b and c as the axes of 5.90, 8.25 and 5.71 Å", "elastic constant C₃₃": "with a, b and c as the axes of 5.90, 8.25 and 5.71 Å", "elastic constant C₄₄": "with a, b and c as the axes of 5.90, 8.25 and 5.71 Å", "elastic constant C₆₆": "with a, b and c as the axes of 5.90, 8.25 and 5.71 Å"}, "vCPU_hours": 0.67, "longest_run": "Our DFT code, revPBE relaxation in a fixed cell for the elastic constants (20 atoms, 72 k-points, spin-polarised, 4 steps): 53 s on 16 vCPUs (Intel Xeon)"}, {"method": "RPBE", "program": "our DFT code", "structure_from": "RPBE", "calculation": "small strains", "magnetic_order_of_its_ground_state": "antiferromagnetic", "values": {"bulk modulus": 51.5, "isotropic shear modulus": 23.6, "isotropic Young's modulus": 61.3, "isotropic Poisson's ratio": 0.301, "elastic constant C₁₁": 91.8, "elastic constant C₁₂": 34.2, "elastic constant C₁₃": 38.5, "elastic constant C₃₃": 80.3, "elastic constant C₄₄": 20.9, "elastic constant C₆₆": 23.0}, "details": {"elastic constant C₁₁": "with a, b and c as the axes of 5.92, 8.29 and 5.72 Å", "elastic constant C₁₂": "with a, b and c as the axes of 5.92, 8.29 and 5.72 Å", "elastic constant C₁₃": "with a, b and c as the axes of 5.92, 8.29 and 5.72 Å", "elastic constant C₃₃": "with a, b and c as the axes of 5.92, 8.29 and 5.72 Å", "elastic constant C₄₄": "with a, b and c as the axes of 5.92, 8.29 and 5.72 Å", "elastic constant C₆₆": "with a, b and c as the axes of 5.92, 8.29 and 5.72 Å"}, "vCPU_hours": 0.54, "longest_run": "Our DFT code, RPBE relaxation in a fixed cell for the elastic constants (20 atoms, 72 k-points, spin-polarised, 4 steps): 27 s on 16 vCPUs (Intel Xeon)"}], "GGAs with dispersion forces": [{"method": "BEEF-vdW", "program": "VASP 6.6.1", "structure_from": "BEEF-vdW", "calculation": "small strains", "magnetic_order_of_its_ground_state": "antiferromagnetic", "values": {"bulk modulus": 58.7, "isotropic shear modulus": 25.5, "isotropic Young's modulus": 66.9, "isotropic Poisson's ratio": 0.31, "elastic constant C₁₁": 104, "elastic constant C₁₂": 39.0, "elastic constant C₁₃": 48.0, "elastic constant C₃₃": 88.4, "elastic constant C₄₄": 23.1, "elastic constant C₆₆": 25.0}, "details": {"elastic constant C₁₁": "with a, b and c as the axes of 5.86, 8.19 and 5.64 Å", "elastic constant C₁₂": "with a, b and c as the axes of 5.86, 8.19 and 5.64 Å", "elastic constant C₁₃": "with a, b and c as the axes of 5.86, 8.19 and 5.64 Å", "elastic constant C₃₃": "with a, b and c as the axes of 5.86, 8.19 and 5.64 Å", "elastic constant C₄₄": "with a, b and c as the axes of 5.86, 8.19 and 5.64 Å", "elastic constant C₆₆": "with a, b and c as the axes of 5.86, 8.19 and 5.64 Å"}}, {"method": "optB86b-vdW", "program": "VASP 6.6.1", "structure_from": "optB86b-vdW", "calculation": "small strains", "magnetic_order_of_its_ground_state": "antiferromagnetic", "values": {"bulk modulus": 64.4, "isotropic shear modulus": 26.2, "isotropic Young's modulus": 69.3, "isotropic Poisson's ratio": 0.321, "elastic constant C₁₁": 118, "elastic constant C₁₂": 44.8, "elastic constant C₁₃": 54.0, "elastic constant C₃₃": 90.5, "elastic constant C₄₄": 20.6, "elastic constant C₆₆": 26.5}, "details": {"elastic constant C₁₁": "with a, b and c as the axes of 5.77, 7.99 and 5.51 Å", "elastic constant C₁₂": "with a, b and c as the axes of 5.77, 7.99 and 5.51 Å", "elastic constant C₁₃": "with a, b and c as the axes of 5.77, 7.99 and 5.51 Å", "elastic constant C₃₃": "with a, b and c as the axes of 5.77, 7.99 and 5.51 Å", "elastic constant C₄₄": "with a, b and c as the axes of 5.77, 7.99 and 5.51 Å", "elastic constant C₆₆": "with a, b and c as the axes of 5.77, 7.99 and 5.51 Å"}}, {"method": "optB88-vdW", "program": "VASP 6.6.1", "structure_from": "optB88-vdW", "calculation": "small strains", "magnetic_order_of_its_ground_state": "antiferromagnetic", "values": {"bulk modulus": 65.6, "isotropic shear modulus": 26.3, "isotropic Young's modulus": 69.6, "isotropic Poisson's ratio": 0.323, "elastic constant C₁₁": 119, "elastic constant C₁₂": 46.1, "elastic constant C₁₃": 54.3, "elastic constant C₃₃": 91.4, "elastic constant C₄₄": 20.7, "elastic constant C₆₆": 26.4}, "details": {"elastic constant C₁₁": "with a, b and c as the axes of 5.77, 7.99 and 5.51 Å", "elastic constant C₁₂": "with a, b and c as the axes of 5.77, 7.99 and 5.51 Å", "elastic constant C₁₃": "with a, b and c as the axes of 5.77, 7.99 and 5.51 Å", "elastic constant C₃₃": "with a, b and c as the axes of 5.77, 7.99 and 5.51 Å", "elastic constant C₄₄": "with a, b and c as the axes of 5.77, 7.99 and 5.51 Å", "elastic constant C₆₆": "with a, b and c as the axes of 5.77, 7.99 and 5.51 Å"}}, {"method": "PBE+D3", "program": "our DFT code", "structure_from": "PBE+D3", "calculation": "small strains", "magnetic_order_of_its_ground_state": "antiferromagnetic", "values": {"bulk modulus": 62.7, "isotropic shear modulus": 25.9, "isotropic Young's modulus": 68.2, "isotropic Poisson's ratio": 0.319, "elastic constant C₁₁": 113, "elastic constant C₁₂": 43.2, "elastic constant C₁₃": 51.4, "elastic constant C₃₃": 90.0, "elastic constant C₄₄": 21.0, "elastic constant C₆₆": 25.4}, "details": {"elastic constant C₁₁": "with a, b and c as the axes of 5.78, 8.02 and 5.55 Å", "elastic constant C₁₂": "with a, b and c as the axes of 5.78, 8.02 and 5.55 Å", "elastic constant C₁₃": "with a, b and c as the axes of 5.78, 8.02 and 5.55 Å", "elastic constant C₃₃": "with a, b and c as the axes of 5.78, 8.02 and 5.55 Å", "elastic constant C₄₄": "with a, b and c as the axes of 5.78, 8.02 and 5.55 Å", "elastic constant C₆₆": "with a, b and c as the axes of 5.78, 8.02 and 5.55 Å"}, "vCPU_hours": 0.85, "longest_run": "Our DFT code, PBE+D3 relaxation in a fixed cell for the elastic constants (20 atoms, 72 k-points, spin-polarised, 4 steps): 1.9 min on 16 vCPUs (Intel Xeon)"}, {"method": "rev-vdW-DF2", "program": "VASP 6.6.1", "structure_from": "rev-vdW-DF2", "calculation": "small strains", "magnetic_order_of_its_ground_state": "antiferromagnetic", "values": {"bulk modulus": 63.1, "isotropic shear modulus": 26.2, "isotropic Young's modulus": 69.0, "isotropic Poisson's ratio": 0.318, "elastic constant C₁₁": 116, "elastic constant C₁₂": 42.9, "elastic constant C₁₃": 52.5, "elastic constant C₃₃": 91.1, "elastic constant C₄₄": 20.8, "elastic constant C₆₆": 26.1}, "details": {"elastic constant C₁₁": "with a, b and c as the axes of 5.77, 8.00 and 5.53 Å", "elastic constant C₁₂": "with a, b and c as the axes of 5.77, 8.00 and 5.53 Å", "elastic constant C₁₃": "with a, b and c as the axes of 5.77, 8.00 and 5.53 Å", "elastic constant C₃₃": "with a, b and c as the axes of 5.77, 8.00 and 5.53 Å", "elastic constant C₄₄": "with a, b and c as the axes of 5.77, 8.00 and 5.53 Å", "elastic constant C₆₆": "with a, b and c as the axes of 5.77, 8.00 and 5.53 Å"}}, {"method": "revPBE+D3", "program": "our DFT code", "structure_from": "revPBE+D3", "calculation": "small strains", "magnetic_order_of_its_ground_state": "antiferromagnetic", "values": {"bulk modulus": 57.8, "isotropic shear modulus": 25.4, "isotropic Young's modulus": 66.5, "isotropic Poisson's ratio": 0.308, "elastic constant C₁₁": 106, "elastic constant C₁₂": 39.0, "elastic constant C₁₃": 46.3, "elastic constant C₃₃": 84.4, "elastic constant C₄₄": 21.4, "elastic constant C₆₆": 24.9}, "details": {"elastic constant C₁₁": "with a, b and c as the axes of 5.82, 8.10 and 5.60 Å", "elastic constant C₁₂": "with a, b and c as the axes of 5.82, 8.10 and 5.60 Å", "elastic constant C₁₃": "with a, b and c as the axes of 5.82, 8.10 and 5.60 Å", "elastic constant C₃₃": "with a, b and c as the axes of 5.82, 8.10 and 5.60 Å", "elastic constant C₄₄": "with a, b and c as the axes of 5.82, 8.10 and 5.60 Å", "elastic constant C₆₆": "with a, b and c as the axes of 5.82, 8.10 and 5.60 Å"}, "vCPU_hours": 0.57, "longest_run": "Our DFT code, revPBE+D3 relaxation in a fixed cell for the elastic constants (20 atoms, 72 k-points, spin-polarised, 4 steps): 38 s on 16 vCPUs (Intel Xeon)"}, {"method": "rVV10", "program": "VASP 6.6.1", "structure_from": "rVV10", "calculation": "small strains", "magnetic_order_of_its_ground_state": "antiferromagnetic", "values": {"bulk modulus": 65.7, "isotropic shear modulus": 25.2, "isotropic Young's modulus": 67.1, "isotropic Poisson's ratio": 0.33, "elastic constant C₁₁": 118, "elastic constant C₁₂": 46.7, "elastic constant C₁₃": 55.6, "elastic constant C₃₃": 91.4, "elastic constant C₄₄": 19.9, "elastic constant C₆₆": 25.3}, "details": {"elastic constant C₁₁": "with a, b and c as the axes of 5.78, 8.01 and 5.53 Å", "elastic constant C₁₂": "with a, b and c as the axes of 5.78, 8.01 and 5.53 Å", "elastic constant C₁₃": "with a, b and c as the axes of 5.78, 8.01 and 5.53 Å", "elastic constant C₃₃": "with a, b and c as the axes of 5.78, 8.01 and 5.53 Å", "elastic constant C₄₄": "with a, b and c as the axes of 5.78, 8.01 and 5.53 Å", "elastic constant C₆₆": "with a, b and c as the axes of 5.78, 8.01 and 5.53 Å"}}, {"method": "vdW-DF-cx", "program": "VASP 6.6.1", "structure_from": "vdW-DF-cx", "calculation": "small strains", "magnetic_order_of_its_ground_state": "antiferromagnetic", "values": {"bulk modulus": 60.9, "isotropic shear modulus": 26.1, "isotropic Young's modulus": 68.6, "isotropic Poisson's ratio": 0.312, "elastic constant C₁₁": 111, "elastic constant C₁₂": 41.5, "elastic constant C₁₃": 49.9, "elastic constant C₃₃": 87.1, "elastic constant C₄₄": 21.2, "elastic constant C₆₆": 26.6}, "details": {"elastic constant C₁₁": "with a, b and c as the axes of 5.78, 8.01 and 5.54 Å", "elastic constant C₁₂": "with a, b and c as the axes of 5.78, 8.01 and 5.54 Å", "elastic constant C₁₃": "with a, b and c as the axes of 5.78, 8.01 and 5.54 Å", "elastic constant C₃₃": "with a, b and c as the axes of 5.78, 8.01 and 5.54 Å", "elastic constant C₄₄": "with a, b and c as the axes of 5.78, 8.01 and 5.54 Å", "elastic constant C₆₆": "with a, b and c as the axes of 5.78, 8.01 and 5.54 Å"}}, {"method": "vdW-DF2", "program": "VASP 6.6.1", "structure_from": "vdW-DF2", "calculation": "small strains", "magnetic_order_of_its_ground_state": "antiferromagnetic", "values": {"bulk modulus": 62.7, "isotropic shear modulus": 24.9, "isotropic Young's modulus": 66.0, "isotropic Poisson's ratio": 0.324, "elastic constant C₁₁": 112, "elastic constant C₁₂": 43.9, "elastic constant C₁₃": 50.6, "elastic constant C₃₃": 89.7, "elastic constant C₄₄": 20.3, "elastic constant C₆₆": 24.3}, "details": {"elastic constant C₁₁": "with a, b and c as the axes of 5.83, 8.13 and 5.60 Å", "elastic constant C₁₂": "with a, b and c as the axes of 5.83, 8.13 and 5.60 Å", "elastic constant C₁₃": "with a, b and c as the axes of 5.83, 8.13 and 5.60 Å", "elastic constant C₃₃": "with a, b and c as the axes of 5.83, 8.13 and 5.60 Å", "elastic constant C₄₄": "with a, b and c as the axes of 5.83, 8.13 and 5.60 Å", "elastic constant C₆₆": "with a, b and c as the axes of 5.83, 8.13 and 5.60 Å"}}, {"method": "vdW-DF3-opt2", "program": "VASP 6.6.1", "structure_from": "vdW-DF3-opt2", "calculation": "small strains", "magnetic_order_of_its_ground_state": "antiferromagnetic", "values": {"bulk modulus": 65.3, "isotropic shear modulus": 26.3, "isotropic Young's modulus": 69.6, "isotropic Poisson's ratio": 0.322, "elastic constant C₁₁": 119, "elastic constant C₁₂": 45.4, "elastic constant C₁₃": 54.0, "elastic constant C₃₃": 92.2, "elastic constant C₄₄": 20.7, "elastic constant C₆₆": 26.3}, "details": {"elastic constant C₁₁": "with a, b and c as the axes of 5.75, 7.97 and 5.50 Å", "elastic constant C₁₂": "with a, b and c as the axes of 5.75, 7.97 and 5.50 Å", "elastic constant C₁₃": "with a, b and c as the axes of 5.75, 7.97 and 5.50 Å", "elastic constant C₃₃": "with a, b and c as the axes of 5.75, 7.97 and 5.50 Å", "elastic constant C₄₄": "with a, b and c as the axes of 5.75, 7.97 and 5.50 Å", "elastic constant C₆₆": "with a, b and c as the axes of 5.75, 7.97 and 5.50 Å"}}], "meta-GGAs": [{"method": "MS2", "program": "VASP 6.6.1", "structure_from": "MS2", "calculation": "small strains", "magnetic_order_of_its_ground_state": "antiferromagnetic", "values": {"bulk modulus": 66.3, "isotropic shear modulus": 26.7, "isotropic Young's modulus": 70.7, "isotropic Poisson's ratio": 0.322, "elastic constant C₁₁": 121, "elastic constant C₁₂": 45.2, "elastic constant C₁₃": 54.9, "elastic constant C₃₃": 95.6, "elastic constant C₄₄": 19.5, "elastic constant C₆₆": 26.0}, "details": {"elastic constant C₁₁": "with a, b and c as the axes of 5.75, 7.97 and 5.51 Å", "elastic constant C₁₂": "with a, b and c as the axes of 5.75, 7.97 and 5.51 Å", "elastic constant C₁₃": "with a, b and c as the axes of 5.75, 7.97 and 5.51 Å", "elastic constant C₃₃": "with a, b and c as the axes of 5.75, 7.97 and 5.51 Å", "elastic constant C₄₄": "with a, b and c as the axes of 5.75, 7.97 and 5.51 Å", "elastic constant C₆₆": "with a, b and c as the axes of 5.75, 7.97 and 5.51 Å"}}, {"method": "revTPSS", "program": "VASP 6.6.1", "structure_from": "revTPSS", "calculation": "small strains", "magnetic_order_of_its_ground_state": "antiferromagnetic", "values": {"bulk modulus": 60.2, "isotropic shear modulus": 25.5, "isotropic Young's modulus": 67.1, "isotropic Poisson's ratio": 0.314, "elastic constant C₁₁": 110, "elastic constant C₁₂": 39.5, "elastic constant C₁₃": 49.1, "elastic constant C₃₃": 88.0, "elastic constant C₄₄": 19.1, "elastic constant C₆₆": 25.1}, "details": {"elastic constant C₁₁": "with a, b and c as the axes of 5.79, 8.02 and 5.55 Å", "elastic constant C₁₂": "with a, b and c as the axes of 5.79, 8.02 and 5.55 Å", "elastic constant C₁₃": "with a, b and c as the axes of 5.79, 8.02 and 5.55 Å", "elastic constant C₃₃": "with a, b and c as the axes of 5.79, 8.02 and 5.55 Å", "elastic constant C₄₄": "with a, b and c as the axes of 5.79, 8.02 and 5.55 Å", "elastic constant C₆₆": "with a, b and c as the axes of 5.79, 8.02 and 5.55 Å"}}, {"method": "r²SCAN", "program": "our DFT code", "structure_from": "r²SCAN", "calculation": "small strains", "magnetic_order_of_its_ground_state": "antiferromagnetic", "values": {"bulk modulus": 67.2, "isotropic shear modulus": 28.3, "isotropic Young's modulus": 74.5, "isotropic Poisson's ratio": 0.315, "elastic constant C₁₁": 126, "elastic constant C₁₂": 44.7, "elastic constant C₁₃": 55.6, "elastic constant C₃₃": 95.8, "elastic constant C₄₄": 21.5, "elastic constant C₆₆": 27.8}, "details": {"elastic constant C₁₁": "with a, b and c as the axes of 5.75, 7.95 and 5.50 Å", "elastic constant C₁₂": "with a, b and c as the axes of 5.75, 7.95 and 5.50 Å", "elastic constant C₁₃": "with a, b and c as the axes of 5.75, 7.95 and 5.50 Å", "elastic constant C₃₃": "with a, b and c as the axes of 5.75, 7.95 and 5.50 Å", "elastic constant C₄₄": "with a, b and c as the axes of 5.75, 7.95 and 5.50 Å", "elastic constant C₆₆": "with a, b and c as the axes of 5.75, 7.95 and 5.50 Å"}, "vCPU_hours": 0.67, "longest_run": "Our DFT code, r²SCAN relaxation in a fixed cell for the elastic constants (20 atoms, 72 k-points, spin-polarised, 3 steps): 44 s on 16 vCPUs (Intel Xeon)"}, {"method": "r²SCAN", "program": "VASP 6.6.1", "structure_from": "r²SCAN", "calculation": "small strains", "magnetic_order_of_its_ground_state": "antiferromagnetic", "values": {"bulk modulus": 67.8, "isotropic shear modulus": 28.8, "isotropic Young's modulus": 75.7, "isotropic Poisson's ratio": 0.314, "elastic constant C₁₁": 126, "elastic constant C₁₂": 44.6, "elastic constant C₁₃": 54.4, "elastic constant C₃₃": 97.5, "elastic constant C₄₄": 22.1, "elastic constant C₆₆": 28.2}, "details": {"elastic constant C₁₁": "with a, b and c as the axes of 5.74, 7.94 and 5.49 Å", "elastic constant C₁₂": "with a, b and c as the axes of 5.74, 7.94 and 5.49 Å", "elastic constant C₁₃": "with a, b and c as the axes of 5.74, 7.94 and 5.49 Å", "elastic constant C₃₃": "with a, b and c as the axes of 5.74, 7.94 and 5.49 Å", "elastic constant C₄₄": "with a, b and c as the axes of 5.74, 7.94 and 5.49 Å", "elastic constant C₆₆": "with a, b and c as the axes of 5.74, 7.94 and 5.49 Å"}}, {"method": "r²SCAN+D3", "program": "our DFT code", "structure_from": "r²SCAN+D3", "calculation": "small strains", "magnetic_order_of_its_ground_state": "antiferromagnetic", "values": {"bulk modulus": 68.9, "isotropic shear modulus": 28.6, "isotropic Young's modulus": 75.4, "isotropic Poisson's ratio": 0.318, "elastic constant C₁₁": 129, "elastic constant C₁₂": 46.0, "elastic constant C₁₃": 57.8, "elastic constant C₃₃": 96.7, "elastic constant C₄₄": 21.4, "elastic constant C₆₆": 28.3}, "details": {"elastic constant C₁₁": "with a, b and c as the axes of 5.73, 7.92 and 5.47 Å", "elastic constant C₁₂": "with a, b and c as the axes of 5.73, 7.92 and 5.47 Å", "elastic constant C₁₃": "with a, b and c as the axes of 5.73, 7.92 and 5.47 Å", "elastic constant C₃₃": "with a, b and c as the axes of 5.73, 7.92 and 5.47 Å", "elastic constant C₄₄": "with a, b and c as the axes of 5.73, 7.92 and 5.47 Å", "elastic constant C₆₆": "with a, b and c as the axes of 5.73, 7.92 and 5.47 Å"}, "vCPU_hours": 0.76, "longest_run": "Our DFT code, r²SCAN+D3 relaxation in a fixed cell for the elastic constants (20 atoms, 72 k-points, spin-polarised, 3 steps): 36 s on 16 vCPUs (Intel Xeon)"}, {"method": "r²SCAN+D4", "program": "our DFT code", "structure_from": "r²SCAN+D4", "calculation": "small strains", "magnetic_order_of_its_ground_state": "antiferromagnetic", "values": {"bulk modulus": 68.0, "isotropic shear modulus": 28.5, "isotropic Young's modulus": 74.9, "isotropic Poisson's ratio": 0.316, "elastic constant C₁₁": 128, "elastic constant C₁₂": 45.4, "elastic constant C₁₃": 56.7, "elastic constant C₃₃": 96.1, "elastic constant C₄₄": 21.6, "elastic constant C₆₆": 28.0}, "details": {"elastic constant C₁₁": "with a, b and c as the axes of 5.74, 7.94 and 5.48 Å", "elastic constant C₁₂": "with a, b and c as the axes of 5.74, 7.94 and 5.48 Å", "elastic constant C₁₃": "with a, b and c as the axes of 5.74, 7.94 and 5.48 Å", "elastic constant C₃₃": "with a, b and c as the axes of 5.74, 7.94 and 5.48 Å", "elastic constant C₄₄": "with a, b and c as the axes of 5.74, 7.94 and 5.48 Å", "elastic constant C₆₆": "with a, b and c as the axes of 5.74, 7.94 and 5.48 Å"}, "vCPU_hours": 0.59, "longest_run": "Our DFT code, r²SCAN+D4 relaxation in a fixed cell for the elastic constants (20 atoms, 72 k-points, spin-polarised, 3 steps): 30 s on 16 vCPUs (Intel Xeon)"}, {"method": "r²SCAN+rVV10", "program": "our DFT code", "structure_from": "r²SCAN+rVV10", "calculation": "small strains", "magnetic_order_of_its_ground_state": "antiferromagnetic", "values": {"bulk modulus": 69.7, "isotropic shear modulus": 28.5, "isotropic Young's modulus": 75.3, "isotropic Poisson's ratio": 0.32, "elastic constant C₁₁": 131, "elastic constant C₁₂": 47.0, "elastic constant C₁₃": 58.9, "elastic constant C₃₃": 96.7, "elastic constant C₄₄": 21.2, "elastic constant C₆₆": 28.3}, "details": {"elastic constant C₁₁": "with a, b and c as the axes of 5.73, 7.91 and 5.46 Å", "elastic constant C₁₂": "with a, b and c as the axes of 5.73, 7.91 and 5.46 Å", "elastic constant C₁₃": "with a, b and c as the axes of 5.73, 7.91 and 5.46 Å", "elastic constant C₃₃": "with a, b and c as the axes of 5.73, 7.91 and 5.46 Å", "elastic constant C₄₄": "with a, b and c as the axes of 5.73, 7.91 and 5.46 Å", "elastic constant C₆₆": "with a, b and c as the axes of 5.73, 7.91 and 5.46 Å"}, "vCPU_hours": 0.6, "longest_run": "Our DFT code, r²SCAN+rVV10 relaxation in a fixed cell for the elastic constants (20 atoms, 72 k-points, spin-polarised, 4 steps): 33 s on 16 vCPUs (AMD EPYC)"}, {"method": "SCAN", "program": "VASP 6.6.1", "structure_from": "SCAN", "calculation": "small strains", "magnetic_order_of_its_ground_state": "antiferromagnetic", "values": {"bulk modulus": 70.9, "isotropic shear modulus": 29.4, "isotropic Young's modulus": 77.6, "isotropic Poisson's ratio": 0.318, "elastic constant C₁₁": 133, "elastic constant C₁₂": 46.8, "elastic constant C₁₃": 59.4, "elastic constant C₃₃": 98.8, "elastic constant C₄₄": 23.1, "elastic constant C₆₆": 27.6}, "details": {"elastic constant C₁₁": "with a, b and c as the axes of 5.72, 7.90 and 5.47 Å", "elastic constant C₁₂": "with a, b and c as the axes of 5.72, 7.90 and 5.47 Å", "elastic constant C₁₃": "with a, b and c as the axes of 5.72, 7.90 and 5.47 Å", "elastic constant C₃₃": "with a, b and c as the axes of 5.72, 7.90 and 5.47 Å", "elastic constant C₄₄": "with a, b and c as the axes of 5.72, 7.90 and 5.47 Å", "elastic constant C₆₆": "with a, b and c as the axes of 5.72, 7.90 and 5.47 Å"}}], "functionals with a Hubbard U": [{"method": "PBE+U", "program": "our DFT code", "structure_from": "PBE+U", "calculation": "small strains", "magnetic_order_of_its_ground_state": "antiferromagnetic", "values": {"bulk modulus": 57.5, "isotropic shear modulus": 25.9, "isotropic Young's modulus": 67.6, "isotropic Poisson's ratio": 0.304, "elastic constant C₁₁": 106, "elastic constant C₁₂": 37.3, "elastic constant C₁₃": 45.2, "elastic constant C₃₃": 86.8, "elastic constant C₄₄": 21.3, "elastic constant C₆₆": 24.5}, "details": {"elastic constant C₁₁": "with a, b and c as the axes of 5.85, 8.15 and 5.63 Å", "elastic constant C₁₂": "with a, b and c as the axes of 5.85, 8.15 and 5.63 Å", "elastic constant C₁₃": "with a, b and c as the axes of 5.85, 8.15 and 5.63 Å", "elastic constant C₃₃": "with a, b and c as the axes of 5.85, 8.15 and 5.63 Å", "elastic constant C₄₄": "with a, b and c as the axes of 5.85, 8.15 and 5.63 Å", "elastic constant C₆₆": "with a, b and c as the axes of 5.85, 8.15 and 5.63 Å"}, "vCPU_hours": 0.69, "longest_run": "Our DFT code, PBE+U relaxation in a fixed cell for the elastic constants (20 atoms, 72 k-points, spin-polarised, 4 steps): 40 s on 16 vCPUs (Intel Xeon)"}, {"method": "r²SCAN+U", "program": "our DFT code", "structure_from": "r²SCAN+U", "calculation": "small strains", "magnetic_order_of_its_ground_state": "antiferromagnetic", "values": {"bulk modulus": 66.8, "isotropic shear modulus": 28.7, "isotropic Young's modulus": 75.3, "isotropic Poisson's ratio": 0.312, "elastic constant C₁₁": 126, "elastic constant C₁₂": 43.7, "elastic constant C₁₃": 55.1, "elastic constant C₃₃": 95.8, "elastic constant C₄₄": 21.6, "elastic constant C₆₆": 27.8}, "details": {"elastic constant C₁₁": "with a, b and c as the axes of 5.76, 7.97 and 5.51 Å", "elastic constant C₁₂": "with a, b and c as the axes of 5.76, 7.97 and 5.51 Å", "elastic constant C₁₃": "with a, b and c as the axes of 5.76, 7.97 and 5.51 Å", "elastic constant C₃₃": "with a, b and c as the axes of 5.76, 7.97 and 5.51 Å", "elastic constant C₄₄": "with a, b and c as the axes of 5.76, 7.97 and 5.51 Å", "elastic constant C₆₆": "with a, b and c as the axes of 5.76, 7.97 and 5.51 Å"}, "vCPU_hours": 0.8, "longest_run": "Our DFT code, r²SCAN+U relaxation in a fixed cell for the elastic constants (20 atoms, 72 k-points, spin-polarised, 4 steps): 45 s on 16 vCPUs (Intel Xeon)"}], "hybrid functionals": [{"method": "B3LYP", "program": "our DFT code", "structure_from": "B3LYP", "calculation": "small strains in a hybrid", "magnetic_order_of_its_ground_state": "antiferromagnetic", "caution": "Some of these results are doubtful; see the notes after them.", "values": {"bulk modulus": 63.2, "isotropic shear modulus": 27.9, "isotropic Young's modulus": 73.0, "isotropic Poisson's ratio": 0.307, "elastic constant C₁₁": 116, "elastic constant C₁₂": 41.3, "elastic constant C₁₃": 49.8, "elastic constant C₃₃": 95.6, "elastic constant C₄₄": 22.9, "elastic constant C₆₆": 26.3}, "details": {"elastic constant C₁₁": "with a, b and c as the axes of 5.78, 8.07 and 5.58 Å", "elastic constant C₁₂": "with a, b and c as the axes of 5.78, 8.07 and 5.58 Å", "elastic constant C₁₃": "with a, b and c as the axes of 5.78, 8.07 and 5.58 Å", "elastic constant C₃₃": "with a, b and c as the axes of 5.78, 8.07 and 5.58 Å", "elastic constant C₄₄": "with a, b and c as the axes of 5.78, 8.07 and 5.58 Å", "elastic constant C₆₆": "with a, b and c as the axes of 5.78, 8.07 and 5.58 Å"}, "vCPU_hours": 1.3, "longest_run": "Our DFT code, B3LYP relaxation in a fixed cell for the elastic constants (20 atoms, 18 k-points, spin-polarised, 4 steps): 52 s on 16 vCPUs (Intel Xeon)", "notes_on_the_results": {"notes": ["Our DFT code strained the relaxed crystal in B3LYP. Its stresses aren't corrected for its coarse k-mesh, since r²SCAN may not hold this insulator's state."]}}, {"method": "HSE06", "program": "our DFT code", "structure_from": "HSE06", "calculation": "small strains in HSE06", "magnetic_order_of_its_ground_state": "antiferromagnetic", "notes": ["Our DFT code strained the relaxed crystal in HSE06. Its stresses aren't corrected for its coarse k-mesh, since r²SCAN may not hold this insulator's state."], "values": {"bulk modulus": 63.7, "isotropic shear modulus": 28.6, "isotropic Young's modulus": 74.7, "isotropic Poisson's ratio": 0.305, "elastic constant C₁₁": 118, "elastic constant C₁₂": 41.1, "elastic constant C₁₃": 50.3, "elastic constant C₃₃": 95.5, "elastic constant C₄₄": 23.1, "elastic constant C₆₆": 27.1}, "details": {"elastic constant C₁₁": "with a, b and c as the axes of 5.77, 8.02 and 5.55 Å", "elastic constant C₁₂": "with a, b and c as the axes of 5.77, 8.02 and 5.55 Å", "elastic constant C₁₃": "with a, b and c as the axes of 5.77, 8.02 and 5.55 Å", "elastic constant C₃₃": "with a, b and c as the axes of 5.77, 8.02 and 5.55 Å", "elastic constant C₄₄": "with a, b and c as the axes of 5.77, 8.02 and 5.55 Å", "elastic constant C₆₆": "with a, b and c as the axes of 5.77, 8.02 and 5.55 Å"}, "vCPU_hours": 1.7, "longest_run": "Our DFT code, HSE06 relaxation in a fixed cell for the elastic constants (20 atoms, 18 k-points, spin-polarised, 3 steps): 1.7 min on 16 vCPUs (Intel Xeon)"}, {"method": "HSE06+D3", "program": "our DFT code", "structure_from": "HSE06+D3", "calculation": "small strains in HSE06", "magnetic_order_of_its_ground_state": "antiferromagnetic", "notes": ["Our DFT code strained the relaxed crystal in HSE06+D3. Its stresses aren't corrected for its coarse k-mesh, since r²SCAN may not hold this insulator's state."], "values": {"bulk modulus": 67.9, "isotropic shear modulus": 29.5, "isotropic Young's modulus": 77.3, "isotropic Poisson's ratio": 0.31, "elastic constant C₁₁": 128, "elastic constant C₁₂": 44.4, "elastic constant C₁₃": 55.8, "elastic constant C₃₃": 97.8, "elastic constant C₄₄": 23.0, "elastic constant C₆₆": 28.3}, "details": {"elastic constant C₁₁": "with a, b and c as the axes of 5.73, 7.94 and 5.48 Å", "elastic constant C₁₂": "with a, b and c as the axes of 5.73, 7.94 and 5.48 Å", "elastic constant C₁₃": "with a, b and c as the axes of 5.73, 7.94 and 5.48 Å", "elastic constant C₃₃": "with a, b and c as the axes of 5.73, 7.94 and 5.48 Å", "elastic constant C₄₄": "with a, b and c as the axes of 5.73, 7.94 and 5.48 Å", "elastic constant C₆₆": "with a, b and c as the axes of 5.73, 7.94 and 5.48 Å"}, "vCPU_hours": 2.0, "longest_run": "Our DFT code, HSE06+D3 relaxation in a fixed cell for the elastic constants (20 atoms, 18 k-points, spin-polarised, 4 steps): 2.2 min on 16 vCPUs (Intel Xeon)"}, {"method": "HSEsol", "program": "our DFT code", "structure_from": "HSEsol", "calculation": "small strains in a hybrid", "magnetic_order_of_its_ground_state": "antiferromagnetic", "caution": "Some of these results are doubtful; see the notes after them.", "values": {"bulk modulus": 68.4, "isotropic shear modulus": 29.7, "isotropic Young's modulus": 77.7, "isotropic Poisson's ratio": 0.311, "elastic constant C₁₁": 127, "elastic constant C₁₂": 44.5, "elastic constant C₁₃": 56.1, "elastic constant C₃₃": 99.7, "elastic constant C₄₄": 23.0, "elastic constant C₆₆": 28.4}, "details": {"elastic constant C₁₁": "with a, b and c as the axes of 5.70, 7.92 and 5.47 Å", "elastic constant C₁₂": "with a, b and c as the axes of 5.70, 7.92 and 5.47 Å", "elastic constant C₁₃": "with a, b and c as the axes of 5.70, 7.92 and 5.47 Å", "elastic constant C₃₃": "with a, b and c as the axes of 5.70, 7.92 and 5.47 Å", "elastic constant C₄₄": "with a, b and c as the axes of 5.70, 7.92 and 5.47 Å", "elastic constant C₆₆": "with a, b and c as the axes of 5.70, 7.92 and 5.47 Å"}, "vCPU_hours": 16, "longest_run": "Our DFT code, HSEsol relaxation in a fixed cell for the elastic constants (20 atoms, 18 k-points, spin-polarised, 6 steps): 15 min on 16 vCPUs (Intel Xeon)", "notes_on_the_results": {"notes": ["Our DFT code strained the relaxed crystal in HSEsol. Its stresses aren't corrected for its coarse k-mesh, since r²SCAN may not hold this insulator's state."]}}, {"method": "PBE0", "program": "our DFT code", "structure_from": "PBE0", "calculation": "small strains in a hybrid", "magnetic_order_of_its_ground_state": "antiferromagnetic", "notes": ["Our DFT code strained the relaxed crystal in PBE0. Its stresses aren't corrected for its coarse k-mesh, since r²SCAN may not hold this insulator's state."], "values": {"bulk modulus": 63.9, "isotropic shear modulus": 28.7, "isotropic Young's modulus": 74.8, "isotropic Poisson's ratio": 0.305, "elastic constant C₁₁": 118, "elastic constant C₁₂": 41.2, "elastic constant C₁₃": 50.8, "elastic constant C₃₃": 95.6, "elastic constant C₄₄": 23.1, "elastic constant C₆₆": 27.2}, "details": {"elastic constant C₁₁": "with a, b and c as the axes of 5.76, 8.02 and 5.54 Å", "elastic constant C₁₂": "with a, b and c as the axes of 5.76, 8.02 and 5.54 Å", "elastic constant C₁₃": "with a, b and c as the axes of 5.76, 8.02 and 5.54 Å", "elastic constant C₃₃": "with a, b and c as the axes of 5.76, 8.02 and 5.54 Å", "elastic constant C₄₄": "with a, b and c as the axes of 5.76, 8.02 and 5.54 Å", "elastic constant C₆₆": "with a, b and c as the axes of 5.76, 8.02 and 5.54 Å"}, "vCPU_hours": 1.5, "longest_run": "Our DFT code, PBE0 relaxation in a fixed cell for the elastic constants (20 atoms, 18 k-points, spin-polarised, 4 steps): 79 s on 16 vCPUs (Intel Xeon)"}, {"method": "r²SCAN0", "program": "our DFT code", "structure_from": "r²SCAN0", "calculation": "small strains in a hybrid", "magnetic_order_of_its_ground_state": "antiferromagnetic", "caution": "Some of these results are doubtful; see the notes after them.", "values": {"bulk modulus": 70.6, "isotropic shear modulus": 30.7, "isotropic Young's modulus": 80.4, "isotropic Poisson's ratio": 0.31, "elastic constant C₁₁": 134, "elastic constant C₁₂": 45.7, "elastic constant C₁₃": 58.3, "elastic constant C₃₃": 102, "elastic constant C₄₄": 22.9, "elastic constant C₆₆": 29.5}, "details": {"elastic constant C₁₁": "with a, b and c as the axes of 5.71, 7.91 and 5.47 Å", "elastic constant C₁₂": "with a, b and c as the axes of 5.71, 7.91 and 5.47 Å", "elastic constant C₁₃": "with a, b and c as the axes of 5.71, 7.91 and 5.47 Å", "elastic constant C₃₃": "with a, b and c as the axes of 5.71, 7.91 and 5.47 Å", "elastic constant C₄₄": "with a, b and c as the axes of 5.71, 7.91 and 5.47 Å", "elastic constant C₆₆": "with a, b and c as the axes of 5.71, 7.91 and 5.47 Å"}, "vCPU_hours": 3.0, "longest_run": "Our DFT code, r²SCAN0 relaxation in a fixed cell for the elastic constants (20 atoms, 18 k-points, spin-polarised, 4 steps): 2.5 min on 16 vCPUs (Intel Xeon)", "notes_on_the_results": {"notes": ["Our DFT code strained the relaxed crystal in r²SCAN0. Its stresses aren't corrected for its coarse k-mesh, since r²SCAN may not hold this insulator's state."]}}, {"method": "r²SCANh", "program": "our DFT code", "structure_from": "r²SCANh", "calculation": "small strains in a hybrid", "magnetic_order_of_its_ground_state": "antiferromagnetic", "notes": ["Our DFT code strained the relaxed crystal in r²SCANh. Its stresses aren't corrected for its coarse k-mesh, since r²SCAN may not hold this insulator's state."], "values": {"bulk modulus": 69.1, "isotropic shear modulus": 29.4, "isotropic Young's modulus": 77.1, "isotropic Poisson's ratio": 0.314, "elastic constant C₁₁": 130, "elastic constant C₁₂": 45.5, "elastic constant C₁₃": 57.2, "elastic constant C₃₃": 98.6, "elastic constant C₄₄": 22.0, "elastic constant C₆₆": 28.6}, "details": {"elastic constant C₁₁": "with a, b and c as the axes of 5.73, 7.93 and 5.48 Å", "elastic constant C₁₂": "with a, b and c as the axes of 5.73, 7.93 and 5.48 Å", "elastic constant C₁₃": "with a, b and c as the axes of 5.73, 7.93 and 5.48 Å", "elastic constant C₃₃": "with a, b and c as the axes of 5.73, 7.93 and 5.48 Å", "elastic constant C₄₄": "with a, b and c as the axes of 5.73, 7.93 and 5.48 Å", "elastic constant C₆₆": "with a, b and c as the axes of 5.73, 7.93 and 5.48 Å"}, "vCPU_hours": 1.1, "longest_run": "Our DFT code, r²SCANh relaxation in a fixed cell for the elastic constants (20 atoms, 18 k-points, spin-polarised, 4 steps): 59 s on 16 vCPUs (Intel Xeon)"}]}, "without_a_value": [{"methods": ["small strains, on LAK in VASP"], "why": "It ran, and gave no value of this that we count. Its report says: Stiffness: no reliable result. A strained cell lies 0.5 meV per atom lower than it would if its stress were linear in the strain, so the stresses give no reliable elastic constants. That can happen where a strain lets an open shell's orbitals or spins settle into another state, or where the crystal is near an instability."}, {"methods": ["small strains, on OFR2 in VASP"], "why": "It ran, and gave no value of this that we count. Its report says: Stiffness: no reliable result. A strained cell lies 0.4 meV per atom lower than it would if its stress were linear in the strain, so the stresses give no reliable elastic constants. That can happen where a strain lets an open shell's orbitals or spins settle into another state, or where the crystal is near an instability."}], "notes_on_the_results": {"notes_on_several_methods": [{"methods": ["MS2", "revTPSS", "r²SCAN in VASP 6.6.1, on the structure from r²SCAN", "SCAN"]}]}}